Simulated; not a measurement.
{"formula": "C12H14Br2SiZr", "space_group": "C2/c", "property": "effective masses", "method": {"name": "r²SCAN+rVV10 without spin–orbit coupling or phonons, as the bare bands' conductivity masses, averaged over each edge's carriers at 300 K", "program": "The DFT code and BoltzTraP2 26.3.1"}, "notes": ["A carrier's mass is the harmonic mean over directions.", "The distance to the next band is the least at one k-point, among the states within 0.1 eV of the edge.", "Values are capped at 50 mₑ. A heavier mass is only rough, and the interpolation's noise can make it far too light.", "Coordinates of k are in the reciprocal axes of the conventional cell.", "The remaining notes are on the crystal's structure and ground state.", "In a crystal of molecules, the gap in r²SCAN+rVV10 was typically 35 to 45% narrower than by G₀W₀ in our tests."], "values": {"electron_mass_mₑ": 8.5, "electron_masses_by_direction_mₑ": {"at 12° from the normal to the bc plane": 4.2, "along b": 14, "at 12° from c": 23}, "electron_density_of_states_mass_mₑ": 7.9, "effective_density_of_conduction_states_at_300_K_per_cm3": 5.6e+20, "conduction_bottom_at": "zone-boundary point k = (1, 0, 0)", "distance_to_the_next_conduction_band_eV": 0.0, "hole_mass_mₑ": 4.3, "hole_masses_by_direction_mₑ": {"along c": 2.8, "along b": 3.1, "normal to the bc plane": "over 50"}, "hole_density_of_states_mass_mₑ": 6.0, "effective_density_of_valence_states_at_300_K_per_cm3": 3.7e+20, "valence_top_at": "Γ", "distance_to_the_next_valence_band_eV": 0.01}, "structure": {"cell": {"a": 13.484, "b": 10.039, "c": 10.999, "beta": 112.32}, "sites": [["Zr", "4e", 0, 0.1797, 0.25], ["Si", "4e", 0, 0.5142, 0.25], ["C", "8f", 0.0091, 0.3863, 0.1305], ["C", "8f", 0.0375, 0.1948, 0.4965], ["C", "8f", 0.0745, 0.1956, 0.0684], ["C", "8f", 0.0783, 0.3103, 0.4568], ["C", "8f", 0.1034, 0.3113, 0.1481], ["C", "8f", 0.1264, 0.3891, 0.8178], ["H", "8f", 0.0841, 0.1194, 0.5642], ["H", "8f", 0.1289, 0.1211, 0.0592], ["H", "8f", 0.1253, 0.3189, 0.8931], ["H", "8f", 0.1395, 0.3333, 0.7399], ["H", "8f", 0.1621, 0.3373, 0.4891], ["H", "8f", 0.1842, 0.3387, 0.211], ["H", "8f", 0.1946, 0.4559, 0.8624], ["Br", "8f", 0.1584, 0.0107, 0.3387]], "relaxed_in": "r²SCAN+rVV10", "starting_structure": "a measured one from the Crystallography Open Database"}, "ground_state": {"method": "r²SCAN+rVV10", "program": "dft", "energy_above_hull_meV_per_atom": 107, "magnetic_order": "none"}, "notes_on_the_results": {"notes": ["The valence band comes within 0.02 eV of its top at the zone-boundary point k = (1, 0, 0) too.", "Holes, whose edge lies at Γ: 2.76 mₑ along c, 3.07 along b and 240 normal to the bc plane, with a harmonic mean of 4.34. Their band comes within 0.02 eV of that edge at the zone-boundary point k = (1, 0, 0), where the gap counts as direct. Their density-of-states mass, with all bands and valleys, is 6.02 mₑ. At the edge's own wavevector, the next band lies 0.26 eV lower. Among the states within 0.1 eV of the edge, that vertical distance falls to about 0.01 eV."], "on_the_method": {"known_error": "We have no test on crystals of molecules or on bands as narrow as its electrons' and holes', whose masses depend strongly on the functional, and whose real carriers often hop as small polarons."}}, "run_times": {"this_property": ["r²SCAN+rVV10 single point with band energies, 5 runs (60 atoms, 18 k-points): from 21 s (bands at 264 k-points) to 88 s (bands at 320 k-points) on 16 vCPUs, summing to 4.3 min.", "BoltzTraP2, band interpolation and Boltzmann transport (60 atoms, 6 bands, 428 irreducible k-points): 3 s on 4 vCPUs (AMD EPYC).", "Together these used 68 vCPU-minutes."]}}